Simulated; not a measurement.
{"formula": "K3SbO3", "space_group": "P2_13", "property": "lattice thermal conductivity", "of": {"temperature_K": 300}, "method": {"name": "the phonons' Boltzmann equation with three-phonon, four-phonon and isotope scattering, and wave-like tunnelling between branches, on forces from r²SCAN", "program": "The DFT code, phono3py 4.13 and FourPhonon 1.3, with our own scripts for the force constants", "known_error": "In our test of r²SCAN near 300 K on 7 crystals with such strongly damped phonons, it was typically a factor of 1.4 from the measured value, and mostly too low."}, "notes": ["The conductivity is a mean over directions, for the perfect lattice as it is at 0 K, whether or not that survives to this temperature.", "The force constants were fitted to the forces in 50 randomly displaced supercells, with Born charges found by perturbation theory with r²SCAN.", "The strongest bonds set the cubic forces' share, which says little of a loosely held atom.", "The carriers' medians are weighted by the heat that each mode carries, and that of the free path needn't be the product of the other two. These medians follow whichever modes still carry the heat, so more scattering can raise them.", "Branches are counted from the lowest at each wavevector.", "The phonons' mesh has 125 wavevectors, and a listed mode's share of the heat is that of all its equivalent wavevectors together. The modes nearest Γ also stand for the longer waves that the mesh misses, so their shares, and those of the lowest frequencies, depend on the mesh. The four-phonon rates are sampled at random, so the lifetime and share of a mode that is scattered mostly that way can be far off.", "Tunnelling between branches is in the conductivity, and is left out of the shares of the heat and of the medians.", "An element's sites are numbered in the order in which the structure lists them.", "Wavevectors q are in the reciprocal axes of the conventional cell.", "The values leave out spin–orbit coupling.", "The remaining notes are on the crystal's structure and ground state.", "The gap in r²SCAN is typically 20 to 30% too narrow, by our tests."], "caution": "Some of these results are doubtful; see the notes after them.", "structure": {"cell": {"a": 8.36}, "sites": [["K", "4a", 0.0238, 0.0238, 0.0238], ["K", "4a", 0.284, 0.284, 0.284], ["K", "4a", 0.7893, 0.7893, 0.7893], ["Sb", "4a", 0.5141, 0.5141, 0.5141], ["O", "12b", 0.0054, 0.2138, 0.4416]], "relaxed_in": "r²SCAN", "starting_structure": "a measured one from the Crystallography Open Database"}, "values": {"conductivity_W_per_m_K": 0.75, "isotopically_pure_conductivity_W_per_m_K": 0.75, "conductivity_in_100_nm_grains_W_per_m_K": 0.69, "frequency_below_which_heat_is_carried_in_100_nm_grains_cm-1": {"50%": 32, "90%": 112}, "percent_of_heat_by_the_lowest_three_branches_in_100_nm_grains": 74, "lattice_thermal_diffusivity_mm2_per_s": 0.43, "isochoric_heat_capacity_MJ_per_m3_K": 1.74, "heat_carriers": {"median_free_path_nm": 11, "median_speed_km_per_s": 1.8, "median_lifetime_ps": 4.9, "percent_of_heat_capacity_that_carries_half_the_heat": 0.67}, "frequency_below_which_heat_is_carried_cm-1": {"50%": 31, "90%": 100}, "percent_of_heat_by_frequency_cm-1": {"0 to 20": 23, "20 to 40": 50, "40 to 60": 13, "60 to 80": 3, "80 to 100": 1, "100 to 120": 2, "120 to 140": 3, "over 140": 5}, "percent_of_heat_by_branch": {"1": 28, "2": 27, "3": 22, "4": 4, "5": 4, "6": 1, "7 to 84": 14}, "modes_that_carry_the_most_heat": [{"branch": 3, "at": "q = (1/5, 1/5, 0)", "equivalent_wavevectors": 12, "frequency_cm-1": 36, "speed_km_per_s": 2.9, "lifetime_ps": 5.1, "percent_of_heat": 9.6}, {"branch": 1, "at": "q = (1/5, 0, 0)", "equivalent_wavevectors": 6, "frequency_cm-1": 15, "speed_km_per_s": 2.0, "lifetime_ps": 18, "percent_of_heat": 9.2}, {"branch": 3, "at": "q = (1/5, 0, 0)", "equivalent_wavevectors": 6, "frequency_cm-1": 24, "speed_km_per_s": 2.9, "lifetime_ps": 8.3, "percent_of_heat": 9.0}, {"branch": 2, "at": "q = (1/5, 0, 0)", "equivalent_wavevectors": 6, "frequency_cm-1": 16, "speed_km_per_s": 1.9, "lifetime_ps": 18, "percent_of_heat": 8.6}, {"branch": 2, "at": "q = (1/5, 1/5, 0)", "equivalent_wavevectors": 12, "frequency_cm-1": 21, "speed_km_per_s": 1.8, "lifetime_ps": 9.3, "percent_of_heat": 6.8}, {"branch": 1, "at": "q = (1/5, 1/5, 0)", "equivalent_wavevectors": 12, "frequency_cm-1": 17, "speed_km_per_s": 1.6, "lifetime_ps": 8.3, "percent_of_heat": 4.9}, {"branch": 2, "at": "q = (1/5, 1/5, 1/5)", "equivalent_wavevectors": 8, "frequency_cm-1": 25, "speed_km_per_s": 1.8, "lifetime_ps": 6.4, "percent_of_heat": 2.9}, {"branch": 1, "at": "q = (1/5, 1/5, 1/5)", "equivalent_wavevectors": 8, "frequency_cm-1": 23, "speed_km_per_s": 1.8, "lifetime_ps": 6.0, "percent_of_heat": 2.7}], "heat_capacity_weighted_anharmonic_linewidth_percent_of_frequency": 5.1, "cubic_forces_at_classical_thermal_displacements_percent_of_harmonic": 24, "four_phonon_percent_of_heat_carrying_phonons_scattering": 22, "tunnelling_percent_of_conductivity": 37}, "ground_state": {"method": "r²SCAN", "program": "dft", "energy_above_hull_meV_per_atom": 0, "magnetic_order": "none"}, "notes_on_the_results": {"notes": ["The conductivity would be 20% higher without four-phonon scattering, and unchanged in the relaxation-time approximation.", "Our own correction for the longest sound waves, which phono3py's mesh samples poorly, gives 13% of the conductivity.", "The grains' walls are taken to scatter every phonon. The conductivity in grains includes 0.28 W/(m K) of tunnelling, which was calculated again with the walls' scattering added to the modes' widths.", "Tunnelling isn't calculated again for the mean values without four-phonon scattering and with one isotope of each element, but is held at 0.28 W/(m K).", "By the fitted force constants, the lowest optical mode at Γ is 55 cm⁻¹, with 48% of its kinetic energy on Sb, 34% on K (19% on K1) and 18% on O; and the lowest mode of the waves that double the cell, at X, is 35 cm⁻¹, moving the atoms mostly across the wavevector, with 46% of its kinetic energy on Sb, 37% on K (15% on K1 and 11% on K3) and 17% on O. Under 40 cm⁻¹ the fit can be off by tens of cm⁻¹, and can hide a weak instability. A mode can be low because its atoms are heavy, so these shares needn't show which atom is held most loosely.", "At 300 K its phonons are strongly damped. Heat then also shifts their frequencies, which is left out, and can change the value by a third or more.", "A separate calculation of its harmonic spectrum, by frozen waves, found no imaginary mode at its own wavevectors.", "The remaining notes are on the crystal's structure and ground state.", "An estimate puts this formula's other structure higher. It rests on a stored DFT result in the DFT code's r²SCAN+rVV10, shifted by a fit to the scale of the DFT code's r²SCAN. Only the shift depends on a structure that a learned potential relaxed."]}, "run_times": {"this_property": ["Drawing of randomly displaced supercells: 3 s on 4 vCPUs (AMD EPYC).", "r²SCAN single point, 52 runs: from 9 s (112 atoms, 1 k-point) to 53 s (140 atoms, 4 k-points) on 16 vCPUs, summing to 16 min.", "r²SCAN single point, 2 runs (84 atoms, 1 k-point): 21 to 24 s each on 4 vCPUs (AMD EPYC).", "r²SCAN DFPT permittivity and Born charges with their ground state (28 atoms, 3×3×3 k-mesh, further k-points of its own for the field's response): 25 s on 16 vCPUs (AMD EPYC).", "phono3py and FourPhonon, phonon Boltzmann transport with three-phonon scattering and randomly sampled four-phonon processes, after a fit of force constants to given forces (28 atoms, 125 three-phonon q-points): 2.2 min on 16 vCPUs (AMD EPYC).", "Together these used 5.1 vCPU-hours."]}}